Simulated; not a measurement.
{"formula": "Sc2Ti3Zn2", "space_group": "R3m", "property": "optical response and colour of a metal", "method": {"name": "r²SCAN", "program": "dft", "known_error": "In our tests on 21 metals, its reflectance near 633 nm missed the measured one by 4 percentage points in the median, but by 19 to 28 in copper, TiN and AuAl₂, and in an earlier test by 38 in VN."}, "notes": ["The spectrum is that of independent particles, without local fields or spin–orbit coupling. The free electrons' damping isn't calculated, but taken as 0.1 eV. The transitions between bands are smeared by 0.1 eV, and their lifetimes, which would smooth peaks and dips, are left out.", "A reflectance is a flat surface's at normal incidence, and the colour is that of its mirror reflection in daylight. They and ε are means over polarisations. The film is free-standing and has that mean ε, and the sunlight is AM1.5G. The sphere is far smaller than the wavelength, and a value for a range is a mean over photon energy.", "These are the figures of the magnetic order that is given, and can change much with that order. The plasma energy and colour can be far off if the moments are false.", "The lowest plasmon is taken as the first energy at which ε₁ rises through zero with an ε₂ under 2, or under 5 if that zero is sharp. The strongest peak of energy loss can lie far higher. Over 8 eV ε₁ often grazes zero, so the plasmon can be many eV wide, and another zero could have counted. Its energy hasn't been tested against measurement."], "caution": "The crystal's structure or ground state is in some doubt; see the notes after the results.", "structure": {"cell": {"a": 4.611, "c": 20.491}, "sites": [["Sc", "3a", 0, 0, 0], ["Sc", "3a", 0, 0, 0.4344], ["Ti", "3a", 0, 0, 0.1698], ["Ti", "3a", 0, 0, 0.5744], ["Ti", "3a", 0, 0, 0.8465], ["Zn", "3a", 0, 0, 0.2954], ["Zn", "3a", 0, 0, 0.7129]], "relaxed_in": "r²SCAN", "starting_structure": "a calculated one from the Open Quantum Materials Database"}, "values": {"unscreened_plasma_energy_of_free_electrons_eV": 1.79, "polarisation_of_plasmon_and_onset": "none, as they are those of the mean ε", "lowest_plasmon_eV": 14.15, "interband_onset_eV": null, "reflectance_percent": {"450 nm": 54, "550 nm": 56, "633 nm": 54, "650 nm": 55}, "permittivity_at_633_nm": {"ε1": 1.3, "ε2": 21}, "interband_ε2": {"0.5 eV": 57, "0.75 eV": 52, "1 eV": 37, "1.25 eV": 29, "1.5 eV": 29, "2 eV": 21, "3 eV": 14, "5 eV": 5.6}, "colour_CIELAB": {"L*": 79, "a*": -2, "b*": 1, "C*": 3}, "sunlight_absorbed_by_an_opaque_piece_percent": 42, "daylight_through_a_10_nm_film_percent": 20, "width_of_hyperbolic_range_eV": 0.0, "absorption_of_a_small_sphere_in_water_um2_per_um3": {"400 to 700 nm": 15, "700 to 1350 nm": 4.8}, "mean_interband_ε2_from_800_to_2500_nm": 40}, "ground_state": {"method": "r²SCAN", "program": "dft", "energy_above_hull_meV_per_atom": 78, "magnetic_order": "ferrimagnetic", "kind_of_order_is_decided_in_this_method": false}, "notes_on_the_results": {"notes": ["The mean ε₁ first rises through zero at 0.46 eV, but with an ε₂ of 67 that is too damped to count as a plasmon. The lowest zero that is sharp, or has little loss, is the plasmon at 14.15 eV.", "Up to 8 eV, the mean ε₂ of the transitions between bands has a local peak of 6.6 at 6.1 eV. It is already over 1 at 0.3 eV, the lowest energy that is looked at, so no onset is given. A clear window, in which it stays under 1 just above the plasmon, is looked for only where the plasmon lies under 5 eV.", "At 633 nm, depending on the polarisation, it reflects 55% across c and 52% along c, a contrast of 3 points.", "The absorption of a small sphere of it in water has no strong, clear peak between 0.5 and 5 eV, but rises to 90 μm² per μm³ by 5 eV. The sphere's plasmon needs ε₁ near −3.5 and a small ε₂.", "From 1.57 eV to 1.93 eV, ε₁ is negative for one polarisation and positive for another, and that is the widest of several such stretches. But to count as hyperbolic it has to be larger in size than ε₂ in both, and no such range is 0.05 eV wide. Within that stretch it comes nearest at 1.84 eV, where ε is −1.2 + 24i across c and 2.7 + 22i along c.", "The remaining notes are on the crystal's structure and ground state.", "DFT often gives a metal weak moments that the real one lacks, so this one's may not be real."]}, "run_times": {"this_property": ["r²SCAN single point with independent-particle optics (7 atoms, 864 k-points, 105 bands, k·p interpolation between the k-points, spin-polarised): 3.2 min on 4 vCPUs (AMD EPYC)."]}}